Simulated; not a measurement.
{"formula": "LaPt3Al2", "space_group": "P6/mmm", "property": "relaxed structure and formation energy", "method": {"name": "r²SCAN", "program": "our DFT code", "known_error": "On alloys and other crystals with few anions or none in our tests, it missed measured formation enthalpies by 0.05 eV per atom and volumes by 1.5% on average. Its competing phases and elements may have used one too. Put on one zero, their energies agreed within 0.13 meV per atom in nine of ten, but about one magnetic run in fifty ended in another state."}, "notes": ["A learned potential took the relaxation's first steps, and DFT finished it. No distortion of lower symmetry was looked for, except any that an order of spins or orbitals brings, so the crystal may be unstable against one.", "The values with spin–orbit coupling rest on a further run, with no atom moved. All the others leave it out. In our tests on six compounds, our DFT code and VASP differed by 0.01 eV per atom on average in the coupling's effect on the formation energy.", "The hull is built from a list of measured and predicted phases of these elements, in the same method. Most of those were relaxed by a learned potential and then loosely by DFT, which in a few left the potential's cell as it was.", "In our tests the cohesive energies of 22 transition metals missed by 0.4 eV per atom on average, and a compound carries its elements' errors in proportion.", "The states at the Fermi level are averaged over about 0.1 eV.", "The formation energy is relative to double hcp La, fcc Pt and fcc Al.", "The relaxed crystal is itself among the listed phases, one from the Materials Project."], "values": {"formation_energy_eV_per_atom": -1.191, "energy_above_hull_meV_per_atom": 0, "cohesive_energy_eV_per_atom": 5.88, "band_gap_eV": 0.0, "states_at_fermi_level_per_eV_per_atom": 0.31, "unenhanced_sommerfeld_coefficient_mJ_per_K2_per_mol_of_atoms": 0.73, "density_g_per_cm3": 11.87, "volume_Å3_per_atom": 18.15, "magnetic_order": "none", "formation_energy_with_spin_orbit_eV_per_atom": -1.171, "band_gap_with_spin_orbit_eV": 0.0, "states_at_fermi_level_with_spin_orbit_per_eV_per_atom": 0.31, "dimensions_of_bonding": 3, "is_polar": false, "nearest_neighbours_Å": {"Pt–Al": 2.56, "La–Al": 3.26}, "neighbours": {"La": "6 Al at 3.26 Å, 12 Pt at 3.44 Å and 2 La at 3.95 Å", "Pt": "4 Al at 2.56 Å, 4 Pt at 2.82 Å and 4 La at 3.44 Å", "Al": "6 Pt at 2.56 Å, 3 La at 3.26 Å and 3 Al at 3.26 Å"}, "lowest_mixture_of_other_formulas": [{"formula": "LaPt4Al3", "space_group": "R-3m", "share_of_atoms": 0.667, "formation_energy_eV_per_atom": -1.171, "structure_is_by_analogy": true}, {"formula": "LaPt2Al", "space_group": "Pnma", "share_of_atoms": 0.333, "formation_energy_eV_per_atom": -1.23, "structure_is_from": "OQMD"}], "energy_above_that_mixture_meV_per_atom": 0}, "structure": {"cell": {"a": 5.642, "c": 3.949}, "sites": [["La", "1a", 0, 0, 0], ["Pt", "3g", 0.5, 0, 0.5], ["Al", "2c", "1/3", "2/3", 0]], "relaxed_in": "r²SCAN", "before_relaxation": {"source": "a calculated one from the Materials Project", "space_group": "P6/mmm", "cell": {"a": 5.637, "c": 3.953}, "sites": [["La", "1a", 0, 0, 0], ["Pt", "3g", 0.5, 0, 0.5], ["Al", "2c", "1/3", "2/3", 0]]}}, "notes_on_the_results": {"notes": ["Another structure of this formula, one built by analogy with a form of LaPd₃Al₂, in space group Pnma, lies 7 meV per atom above the crystal.", "No lower state came from starting with parallel spins."]}, "run_times": {"relaxation_and_ground_state": ["The learned potential PET-MAD, first guess at the structure, which DFT may not use (6 atoms): 13 s on 4 vCPUs (AMD EPYC).", "Our DFT code, r²SCAN single point, 5 runs (6 atoms): from 3 s (96 k-points, spin-polarised) to 11 s (441 k-points, spin-polarised, light settings) on 4 vCPUs, summing to 32 s.", "Our DFT code, r²SCAN relaxation, 2 runs (6 atoms): 7 s (490 k-points, 5 steps) and 11 s (1,053 k-points, 4 steps) on 4 vCPUs.", "Our DFT code, r²SCAN single point with band energies (6 atoms, 490 k-points, bands at 185 k-points): 10 s on 4 vCPUs (Intel Xeon 6975P-C).", "Our DFT code, r²SCAN single point with density of states (6 atoms, 200 k-points, 1,600-point k-mesh for the density of states): 9 s on 4 vCPUs (Intel Xeon 6975P-C).", "Our DFT code, r²SCAN+SOC single point with density of states (6 atoms, 200 k-points, 1,600-point k-mesh for the density of states): 20 s on 4 vCPUs (Intel Xeon Platinum 8488C).", "Together these used 6.8 vCPU-minutes."]}}